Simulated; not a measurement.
{"conductor": "WC (WC type)", "space_group": "P-6m2 (187)", "shape": "a free-standing wire along [10-10]", "atoms_in_the_bare_cut's_repeat": "W18C18", "nominal_diameter_nm_at_r²SCAN's_lattice": 0.97, "series": ["The wires of WC (WC type) along [10-10]"], "about": "The ballistic conductance counts the channels that are open along the current, with the atoms at rest. It's the most that this perfect periodic structure could pass, with ideal contacts, and isn't a resistivity: a real line conducts far less once it's longer than a mean free path, and roughness can scatter its surface's states most.", "method": "Plane-wave PAW DFT in VASP, in r²SCAN, PBEsol, RPBE and PBEsol+SOC, at 450 eV, with the datasets C and W_sv, about 11 Å of vacuum and no dipole correction. The structure is r²SCAN's, and in PBEsol and RPBE it's scaled evenly to that method's own bulk volume, without being relaxed again. PBEsol+SOC adds spin–orbit coupling to PBEsol's converged potential, without further self-consistency. The self-consistent run, which gives the work function, has a Gaussian smearing of 0.06 eV, and k-points that span 60 Å or more. In its fixed potential we took the bands and their slopes at 48 k-points in r²SCAN, on a mesh that is 3 times as fine near the Fermi level. Our own script then continued each level linearly across its cell of that mesh, found the chemical potential at 300 K, and averaged the number of open channels over the electrons' energies. The bulk's values are calculated likewise, along the same direction. The nominal diameter and cross-section are those of a cylinder that holds the conductor's atoms at the bulk's mean volume for an atom. The excess energy is at 0 K, over as much of the bulk crystal as its atoms make. 1 fΩ m² is 10⁻¹⁵ Ω m², and one quantum is 77.5 µS.", "structure_found_by": "Of the round cuts of about this diameter through the crystal, we took the one that breaks the fewest bonds for its girth and keeps near the formula, by a count of bonds and not by DFT. It keeps r²SCAN's bulk lattice along its axis, in the shortest repeat. PBEsol relaxed all its atoms, both as cut and from a shaken start with no symmetry. The shaken one ended no lower, to within 10 meV, so r²SCAN then relaxed the other. Longer repeats and other packings weren't searched, so it needn't be the lowest form, and a real wire might reconstruct or break up. r²SCAN's relaxation has 0.1 eV of smearing, and k-points that span 40 Å or more. With those it also tried a start with parallel moments and one with mixed signs. Moments lowered it, but were all under 0.1 μB once it had relaxed again. r²SCAN's final run at that structure had no spin and a conductance along [10-10] of 0.331 per fΩ m². Another start ended 6 meV lower, with a largest moment of 0.11 μB and a conductance along [10-10] of 0.205 per fΩ m². On k-points that span 150 Å, a new start gained 6.4 meV at best. We then relaxed it once more, from that other start, with those k-points and the final run's smearing, and with each stage taking the last one's density. It then lay 13 meV below the first of those two states. The results are all at this last structure, where the other methods start from its moments, and take a start from larger ones only if it ends over 3 meV lower. Another magnetic order may be lower still.", "tests": "Our sums gave free electrons' exact conductance within 1% in one, two and three dimensions, but they can miscount at a node or a small gap, usually upwards, unless the mesh there is very fine. Several metals' bulk conductances are within about 1% of those that a second code, our DFT code, gave by another method, and CoSi's and CuAl2's within 3%. A finer mesh moved most tested bulks' by at most about 1%. In six wires, of Cu, Ru, Mo, NiAl, CoSi and NbAs, a cutoff of 600 eV, 5 Å more vacuum or denser k-points in the self-consistent run moved r²SCAN's conductance by at most 1.3%, its excess energy by 0.2% and its work function by 0.09 eV (2%). Two other settings matter more. ", "lab_check": "The conductance hasn't been checked against measurements. The work functions missed our check, on 24 clean faces of ten elements, in films of 1.5 nm or more, against Derry, Kern and Worth's recommended values (as arXiv:1902.07811 quotes them). On average r²SCAN's were 0.28 eV (5.9%) off, PBEsol's 0.20 eV (4.2%) and RPBE's 0.41 eV (8.7%), mostly too low, where our mark was 5%. Their changes between faces were 38 to 43% off, against a mark of 35%, though about 89% had the right sign.", "doubts": ["Some of these results are doubtful; see the notes after them."], "results": {"r²SCAN": {"ballistic_conductance_along": {"[10-10]": {"in_quanta_of_2e2_over_h": 1.31, "per_area_of_the_cross_section_per_fOhm_m2": 0.137, "the_bulk's_per_fOhm_m2": 0.264, "over_the_bulk's": 0.517, "quanta_with_the_chemical_potential_shifted_by_eV": {"-0.2": 2.36, "-0.1": 1.98, "+0.1": 2.87, "+0.2": 1.99}, "percent_in_the_up_spin": 46, "conductivity_over_the_bulk's_if_all_states_had_one_lifetime": 0.13}}, "density_of_states_at_the_chemical_potential_per_eV_and_atom_of_the_conductor": 0.286, "the_bulk's_density_of_states": 0.135, "work_function_eV": 4.37, "excess_energy_eV_per_atom": 1.228, "excess_energy_per_nominal_surface_J_m2": 4.58, "moments_in_the_atoms'_spheres_muB": {"least": -0.11, "most": 0.16, "sum": 0.17}}, "PBEsol": {"lengths_scaled_by": 0.9952, "ballistic_conductance_along": {"[10-10]": {"in_quanta_of_2e2_over_h": 3.14, "per_area_of_the_cross_section_per_fOhm_m2": 0.33, "the_bulk's_per_fOhm_m2": 0.303, "over_the_bulk's": 1.09, "quanta_with_the_chemical_potential_shifted_by_eV": {"-0.2": 3.2, "-0.1": 1.74, "+0.1": 3.57, "+0.2": 2.43}, "conductivity_over_the_bulk's_if_all_states_had_one_lifetime": 0.355}}, "density_of_states_at_the_chemical_potential_per_eV_and_atom_of_the_conductor": 0.51, "the_bulk's_density_of_states": 0.15, "work_function_eV": 4.42, "excess_energy_eV_per_atom": 1.274, "excess_energy_per_nominal_surface_J_m2": 4.8, "moments_in_the_atoms'_spheres_muB": "none"}, "RPBE": {"lengths_scaled_by": 1.0065, "ballistic_conductance_along": {"[10-10]": {"in_quanta_of_2e2_over_h": 3.13, "per_area_of_the_cross_section_per_fOhm_m2": 0.321, "the_bulk's_per_fOhm_m2": 0.275, "over_the_bulk's": 1.17, "quanta_with_the_chemical_potential_shifted_by_eV": {"-0.2": 3.18, "-0.1": 1.6, "+0.1": 3.33, "+0.2": 2.67}, "conductivity_over_the_bulk's_if_all_states_had_one_lifetime": 0.395}}, "density_of_states_at_the_chemical_potential_per_eV_and_atom_of_the_conductor": 0.53, "the_bulk's_density_of_states": 0.151, "work_function_eV": 4.24, "excess_energy_eV_per_atom": 1.092, "excess_energy_per_nominal_surface_J_m2": 4.02, "moments_in_the_atoms'_spheres_muB": "none"}, "PBEsol+SOC": {"lengths_scaled_by": 0.9952, "ballistic_conductance_along": {"[10-10]": {"in_quanta_of_2e2_over_h": 2.15, "per_area_of_the_cross_section_per_fOhm_m2": 0.225, "the_bulk's_per_fOhm_m2": 0.298, "over_the_bulk's": 0.756, "quanta_with_the_chemical_potential_shifted_by_eV": {"-0.2": 1.87, "-0.1": 1.69, "+0.1": 2.26, "+0.2": 2.03}, "conductivity_over_the_bulk's_if_all_states_had_one_lifetime": 0.171}}, "density_of_states_at_the_chemical_potential_per_eV_and_atom_of_the_conductor": 0.535, "the_bulk's_density_of_states": 0.156}}, "agreement_on_the_conductance_per_area": {"[10-10]": {"range_across_methods_as_percent_of_their_mean": 76, "it_is": "above the bulk's in some methods, and below it in others"}}, "inside_the_wire": {"about": "In r²SCAN. The shares of the conductance along [10-10] weigh each state by its projections on the atoms' spheres, which favour d orbitals.", "a_bond_joins_atoms_of_the_ideal_cut_within_A": 2.64, "percent_of_the_bulk's_bonds_lost": 24, "mean_change_in_a_bond's_length_percent": -2.8, "widest_distance_across_between_nuclei_A": 8.9, "percent_of_atoms_that_lost_a_bond": 61, "percent_of_the_conductance_on_those": 74}, "structure_in_r²SCAN": {"repeat_A": [[5.0513, 0.0, 0.0]], "currents'_directions": {"[10-10]": [1.0, 0.0, 0.0]}, "atoms_A": [["W", -0.032, 5.125, 8.302], ["W", 2.523, 5.125, 9.747], ["C", 3.34, 3.726, 8.311], ["C", 3.34, 6.523, 8.307], ["C", 0.827, 3.712, 9.741], ["C", 0.829, 6.541, 9.737], ["W", 2.489, 5.125, 6.806], ["C", 0.799, 3.705, 6.801], ["C", 0.801, 6.544, 6.797], ["W", 0.017, 5.125, 11.221], ["C", 3.408, 3.699, 11.215], ["C", 3.403, 6.555, 11.199], ["W", 0.001, 8.035, 8.256], ["W", 0.001, 2.215, 8.26], ["W", 2.509, 8.01, 9.756], ["W", 2.514, 2.238, 9.758], ["W", -0.114, 5.124, 5.465], ["W", 2.568, 7.986, 6.829], ["W", 2.568, 2.263, 6.831], ["C", 3.413, 3.718, 5.527], ["C", 3.417, 6.53, 5.527], ["W", 0.101, 7.971, 11.228], ["W", 0.105, 2.281, 11.233], ["W", 2.449, 5.128, 12.557], ["C", 0.998, 3.673, 12.501], ["C", 0.998, 6.578, 12.492], ["C", 3.334, 1.121, 8.281], ["C", 3.333, 9.127, 8.283], ["C", 0.799, 1.12, 9.792], ["C", 0.795, 9.134, 9.794], ["W", -0.159, 7.891, 5.438], ["W", -0.159, 2.364, 5.436], ["C", 0.898, 1.183, 6.574], ["C", 0.902, 9.07, 6.572], ["W", 2.544, 7.823, 12.499], ["W", 2.53, 2.413, 12.489]], "their_moments_muB": [0.02, 0.01, 0.0, 0.0, 0.0, 0.0, 0.0, 0.0, 0.0, 0.09, 0.0, 0.0, 0.0, 0.01, 0.0, 0.03, -0.11, -0.02, -0.01, 0.01, 0.02, 0.11, -0.05, 0.05, 0.0, 0.0, 0.0, 0.01, 0.0, 0.0, -0.04, -0.03, 0.0, 0.0, 0.16, -0.09]}, "notes_on_the_results": {"doubts": ["It has moments in r²SCAN, unlike the bulk in these runs. r²SCAN tends to overestimate a metal's moments, so they may be too large or spurious.", "The methods differ by over half on the largest moment, which is part of their spread.", "In r²SCAN two starts ended in different states of the spins, and this is the lowest that we found.", "In r²SCAN the conductance changes by over half within 0.1 eV of the chemical potential, so a small error in the levels would move it much."]}, "run_times": ["r²SCAN relaxation of a bulk crystal, in VASP, 2 runs (2 atoms): 16 to 41 s each on 16 vCPUs (AMD EPYC, Intel Xeon).", "r²SCAN bands of a bulk crystal, in VASP (2 atoms): 1,062 s on 16 vCPUs (AMD EPYC).", "PBEsol relaxation of a bulk crystal, in VASP, 2 runs (2 atoms): 11 to 50 s each on 16 vCPUs (AMD EPYC, Intel Xeon).", "PBEsol bands of a bulk crystal, in VASP (2 atoms): 257 s on 16 vCPUs (AMD EPYC).", "RPBE relaxation of a bulk crystal, in VASP, 2 runs (2 atoms): 10 to 38 s each on 16 vCPUs (AMD EPYC, Intel Xeon).", "RPBE bands of a bulk crystal, in VASP (2 atoms): 310 s on 16 vCPUs (AMD EPYC).", "PBEsol bands with spin–orbit coupling of a bulk crystal, in VASP (2 atoms): 1,563 s on 16 vCPUs (AMD EPYC).", "PBEsol relaxation of a wire, in VASP, 2 runs (36 atoms): 1,150 to 1,222 s each on 32 vCPUs (AMD EPYC).", "r²SCAN relaxation of a wire, in VASP, 2 runs (36 atoms): 750 to 1,537 s each on 32 vCPUs (AMD EPYC, Intel Xeon).", "r²SCAN single point of a wire, in VASP, 7 runs (36 atoms): 751 to 8,378 s each on 32 vCPUs (AMD EPYC, Intel Xeon).", "r²SCAN bands of a wire, in VASP, 2 runs (36 atoms): 2,732 to 5,929 s each on 32 vCPUs (Intel Xeon).", "r²SCAN single point of a bulk crystal, in VASP (2 atoms): 114 s on 16 vCPUs (AMD EPYC).", "PBEsol bands of a wire, in VASP, 2 runs (36 atoms): 1,650 to 3,566 s each on 32 vCPUs (AMD EPYC).", "PBEsol single point of a bulk crystal, in VASP (2 atoms): 26 s on 16 vCPUs (Intel Xeon).", "RPBE bands of a wire, in VASP, 2 runs (36 atoms): 1,870 to 3,178 s each on 32 vCPUs (AMD EPYC, Intel Xeon).", "RPBE single point of a bulk crystal, in VASP (2 atoms): 47 s on 16 vCPUs (AMD EPYC).", "PBEsol bands with spin–orbit coupling of a wire, in VASP, 2 runs (36 atoms): 8,691 to 8,918 s each on 32 vCPUs (AMD EPYC, Intel Xeon).", "r²SCAN relaxation and then bands of a wire, in VASP (36 atoms): 13,206 s on 32 vCPUs (AMD EPYC).", "PBEsol single point of a wire, in VASP (36 atoms): 504 s on 32 vCPUs (Intel Xeon).", "RPBE single point of a wire, in VASP (36 atoms): 559 s on 32 vCPUs (AMD EPYC)."]}